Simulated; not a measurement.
{"formula": "Li2Cu2ThSe4", "space_group": "C2/m", "property": "spin–orbit splittings at the band edges", "method": {"name": "r²SCAN with spin–orbit coupling", "program": "dft", "known_error": "In our tests on 11 semiconductors with no atom heavier than tellurium, r²SCAN's split-off energies were typically 5% under the measured ones (in Carrier and Wei, arXiv:cond-mat/0403409), while its gaps are usually too narrow, and its spin splittings have had only one test against measurement (Sakano et al., arXiv:1205.3005)."}, "notes": ["The bands, and so the gap, were made self-consistent with spin–orbit coupling, with no atom moved.", "The crystal has an inversion, which with time reversal keeps every level twofold, so no band's spins are split.", "The remaining notes are on the crystal's structure and ground state.", "r²SCAN puts Cu's and Ag's filled d levels too high, so such a compound's gap is typically 0.6 to 1.1 eV too narrow, and can close."], "structure": {"cell": {"a": 14.744, "b": 3.994, "c": 7.853, "beta": 121.54}, "sites": [["Li", "4i", 0.1387, 0, 0.7035], ["Cu", "4i", 0.3181, 0, 0.6192], ["Th", "2a", 0, 0, 0], ["Se", "4i", 0.2306, 0, 0.2485], ["Se", "4i", 0.4907, 0, 0.2593]], "relaxed_in": "r²SCAN", "starting_structure": "a calculated one from the Alexandria database"}, "values": {"r²SCAN_gap_without_the_coupling_eV": 1.04, "r²SCAN_gap_with_the_coupling_eV": 1.03, "valence_top_at": "Γ", "conduction_bottom_at": "Γ", "valence_spin_splitting_meV": 0, "valence_spin_splitting_coefficient_α_eV_Å": 0, "conduction_spin_splitting_meV": 0, "conduction_spin_splitting_coefficient_α_eV_Å": 0}, "ground_state": {"method": "r²SCAN", "program": "dft", "energy_above_hull_meV_per_atom": 50, "magnetic_order": "none"}, "notes_on_the_results": {"notes": ["Without the coupling, neither edge is a threefold level that lies clear of the other bands, so no split-off energy is given."]}, "run_times": {"this_property": ["r²SCAN+SOC single point with band energies (9 atoms, 48 k-points, with a search for the band edges over many further k-points): 16 s on 16 vCPUs (Intel Xeon)."]}}